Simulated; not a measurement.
{"formula": "NaAgPuBr6", "space_group": "P-31c", "property": "orbital make-up of the electronic states", "method": {"name": "r²SCAN+U (U = 1 eV on Pu), with Löwdin's projections of the states", "program": "dft", "known_error": "We haven't tested it with a U on an f shell, and without a U another choice of orbitals often changes a share by 10 to 60% of itself, and typically moves a centre by 0.1 eV, or by 0.3 for an early metal's d and 0.7 for a metal's p."}, "notes": ["The DFT code projects the states on free atoms' orbitals, made orthogonal by Löwdin's method, and our own script averages over energy, so counts and shares are approximate.", "A shell's centre is the mean energy of the middle 80% of its filled states, over all its element's atoms, and its marks are the means around their 10% and 90% points. Its count includes its share of the bonds, so a formally empty shell has one too.", "Energies are from the valence-band top, and states are counted down to −12 eV, or −17 for Pu 6d and Br 4p. A shell may have gaps between its marks, so its centre is a mean and needn't be a level. Weight in a distant band can pull a mark far out, and the centre too.", "The U lowers the filled states of the shell that it acts on and raises the empty ones, so these figures depend on its size.", "In reality the 5f states of Pu are much changed by spin–orbit coupling and by correlation, which are left out, so their figures are only a rough guide.", "The shares of the highest filled and the lowest empty state are means over any states that are degenerate with them. Those within 0.3 eV can differ, since a flatter band nearby can outweigh that state.", "The rest of the states lies in shells that aren't named, such as most elements' outer s, or in no orbital, as between the atoms. Most metals' empty p shells aren't projected on, so their neighbours' counts and shares take in part of that weight.", "The d shell of Pu is wide enough to take in part of the neighbours' states, so its weight in the filled states can be too high.", "These states are calculated without spin–orbit coupling, which would split Br 4p.", "The remaining notes are on the crystal's structure and ground state.", "r²SCAN+U can choose the wrong magnetic order, or give one to a crystal that really has none."], "caution": "The crystal's structure or ground state is in some doubt; see the notes after the results.", "structure": {"cell": {"a": 7.096, "c": 12.877}, "sites": [["Na", "2c", "1/3", "2/3", 0.25], ["Ag", "2b", 0, 0, 0], ["Pu", "2d", "2/3", "1/3", 0.25], ["Br", "12i", 0.0194, 0.3485, 0.6232]], "relaxed_in": "r²SCAN+U (U = 1 eV on Pu)", "starting_structure": "a calculated one from the Alexandria database"}, "values": {"filled_shells": {"Ag 4d": {"electrons_per_atom": 9.9, "centre_eV": -1.89, "lower_mark_eV": -3.1, "upper_mark_eV": -0.4}, "Pu 6d": {"electrons_per_atom": 2.3, "centre_eV": null, "lower_mark_eV": null, "upper_mark_eV": -1.4}, "Pu 5f": {"electrons_per_atom": 4.9, "centre_eV": -2.11, "lower_mark_eV": -2.8, "upper_mark_eV": -0.8}, "Br 4p": {"electrons_per_atom": 5.3, "centre_eV": -1.78, "lower_mark_eV": -3.2, "upper_mark_eV": -0.6}}, "shares_within_0.3_eV_of_the_valence_band_top_percent": {"Br 4p": 57, "Ag 4d": 32, "Pu 5f": 8, "Pu 6d": 1, "the rest": 2}, "shares_within_0.3_eV_of_the_conduction_band_bottom_percent": {"Pu 5f": 82, "Br 4p": 16, "Ag 4d": 1, "the rest": 2}, "shares_of_the_highest_filled_state_percent": {"Br 4p": 54, "Ag 4d": 30, "Pu 5f": 13, "Pu 6d": 1, "the rest": 1}, "shares_of_the_lowest_empty_state_percent": {"Pu 5f": 93, "Br 4p": 5, "the rest": 2}, "other_spins_edge_below_the_valence_band_top_eV": 0.06, "other_spins_edge_above_the_conduction_band_bottom_eV": 1.36, "top_and_bottom_have_opposite_spins": false}, "ground_state": {"method": "r²SCAN+U", "program": "dft", "energy_above_hull_meV_per_atom": 17, "magnetic_order": "ferromagnetic", "kind_of_order_is_decided_in_this_method": false}, "notes_on_the_results": {"notes": ["Part of Pu 6d lies far down, among the s bands, which pull its lower mark down to −14.0 eV, and can pull its centre too, which comes out at −4.51 eV, so neither is given as a value.", "The remaining notes are on the crystal's structure and ground state.", "The ground state's moments on plutonium are the spins alone, without the orbital moments that spin–orbit coupling brings. The real moments on plutonium, and their order, may be quite different, or they may vanish.", "The magnetic order is undecided, since the lowest states are too close to rank with confidence. The spins lie 7.1 Å or more apart and hardly couple, so they would be paramagnetic at all but the lowest temperatures.", "The electrons with a U may settle in several states, and this is the lowest that a search found in this cell."]}, "run_times": {"this_property": ["r²SCAN+U single point with density of states (18 atoms, 75 k-points, 405-point k-mesh for the density of states, spin-polarised): 2.1 min on 16 vCPUs (Intel Xeon)."]}}